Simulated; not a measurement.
{"formula": "Sr2Ca3Sb4", "space_group": "P2_1/c", "property": "relaxed structure and formation energy", "method": {"name": "r²SCAN+rVV10", "program": "dft", "known_error": "On compounds with a large volume per atom in our tests, it missed measured formation enthalpies by 0.06 eV per atom and volumes by 1.7% on average. Its competing phases and elements may have used one too. Put on one zero, their energies agreed within 0.13 meV per atom in nine of ten, but about one magnetic run in fifty ended in another state."}, "notes": ["A learned potential took the relaxation's first steps, and DFT finished it. No distortion of lower symmetry was looked for, except any that an order of spins or orbitals brings, so the crystal may be unstable against one.", "The values with spin–orbit coupling rest on a further run, with no atom moved. All the others leave it out.", "The hull is built from a list of measured and predicted phases of these elements, in the same method. Most of those were relaxed by a learned potential and then loosely by DFT, which in a few left the potential's cell as it was.", "A label such as Ca1 counts that element's sites, in the structure's order.", "Our list of phases has no other structure of this formula, so none was compared."], "caution": "Some of these results are doubtful; see the notes after them.", "structure": {"cell": {"a": 8.905, "b": 8.387, "c": 8.32, "beta": 112.99}, "sites": [["Sr", "4e", 0.3175, 0.186, 0.4519], ["Ca", "2a", 0, 0, 0], ["Ca", "4e", 0.277, 0.6522, 0.2826], ["Sb", "4e", 0.0053, 0.1234, 0.623], ["Sb", "4e", 0.4012, 0.5405, 0.6766]], "relaxed_in": "r²SCAN+rVV10", "before_relaxation": {"source": "a guess, made by putting other elements into another crystal's structure, and relaxing or resizing it with learned potentials", "space_group": "P2_1/c", "cell": {"a": 8.896, "b": 8.471, "c": 8.334, "beta": 112.55}, "sites": [["Sr", "4e", 0.3218, 0.1913, 0.4486], ["Ca", "2a", 0, 0, 0], ["Ca", "4e", 0.272, 0.6506, 0.2786], ["Sb", "4e", 0.0071, 0.1251, 0.623], ["Sb", "4e", 0.4008, 0.543, 0.6765]]}}, "values": {"formation_energy_eV_per_atom": -1.235, "energy_above_hull_meV_per_atom": 0, "cohesive_energy_eV_per_atom": 3.65, "band_gap_eV": 0.29, "gap_is_direct": false, "least_direct_gap_eV": 0.39, "density_g_per_cm3": 4.54, "volume_Å3_per_atom": 31.78, "magnetic_order": "none", "formation_energy_with_spin_orbit_eV_per_atom": -1.235, "band_gap_with_spin_orbit_eV": 0.28, "least_direct_gap_with_spin_orbit_eV": 0.37, "dimensions_of_bonding": 3, "is_polar": false, "nearest_neighbours_Å": {"Sb–Sb": 2.89, "Ca–Sb": 3.07, "Sr–Sb": 3.28}, "neighbours": {"Sr": "7 Sb at 3.28 to 3.84 Å and 5 Ca at 3.68 to 4.12 Å", "Ca1": "6 Sb (4 at 3.31 and 2 at 3.32 Å), 4 Ca (2 at 3.80 and 2 at 3.95 Å) and 4 Sr (2 at 4.00 and 2 at 4.03 Å)", "Ca2": "6 Sb at 3.07 to 3.47 Å, 1 Sr at 3.68 Å and 1 Ca at 3.80 Å", "Sb1": "1 Sb at 2.89 Å, 5 Ca at 3.23 to 3.47 Å and 3 Sr (1 at 3.44, 1 at 3.62 and 1 at 3.74 Å)", "Sb2": "4 Ca at 3.07 to 3.31 Å and 4 Sr at 3.28 to 3.84 Å"}, "lowest_mixture_of_other_formulas": [{"formula": "Ca5Sb4", "space_group": "Cmce", "share_of_atoms": 0.6, "formation_energy_eV_per_atom": -1.19, "structure_is_by_analogy": true}, {"formula": "Sr5Sb4", "space_group": "Cmce", "share_of_atoms": 0.4, "formation_energy_eV_per_atom": -1.254, "structure_is_by_analogy": true}], "energy_above_that_mixture_meV_per_atom": -19}, "notes_on_the_results": {"notes": ["With a gap as narrow as this crystal's, r²SCAN+rVV10 can put the wrong valley lowest, as it does in Ge.", "The formation energy is relative to fcc Sr (ferromagnetic in r²SCAN+rVV10, unlike the real metal; the moments lower it by about 8 meV per atom), fcc Ca and rhombohedral Sb.", "The relaxed crystal is itself among the listed phases, one built by analogy with a form of Sr₂Ca₃Bi₄.", "No moments survive from a start with parallel spins.", "The band gap is indirect, from a point near k = (0, 0, 0.36) to a point near k = (0.38, 0, −0.49). At their nearest, the two edges' k-points lie 0.27 Å⁻¹ apart. The least direct gap lies at a point near k = (0, 0.06, 0.43). Here k is in the reciprocal axes of the conventional cell.", "Spin–orbit coupling changes the gap little, and narrows the direct gaps little on average, so the bands are taken not to be inverted by it.", "In r²SCAN+rVV10, a gap as narrow as this crystal's is often half the real one, or less."]}, "run_times": {"relaxation_and_ground_state": ["The learned potential PET-MAD, first guess at the structure, which DFT may not use (18 atoms): 8 s on 4 vCPUs (Intel Xeon).", "r²SCAN+rVV10 single point, 2 runs (18 atoms): 9 s (16 k-points, spin-polarised) and 13 s (72 k-points) on 16 vCPUs (AMD EPYC).", "r²SCAN+rVV10 single point (18 atoms, 3×3×3 k-mesh): 17 s on 4 vCPUs (AMD EPYC).", "r²SCAN+rVV10 relaxation (18 atoms, 36 k-points, 6 steps): 21 s on 16 vCPUs (AMD EPYC).", "r²SCAN+rVV10 single point with band energies, 6 runs (18 atoms, 40 k-points): from 12 s (bands at 8 k-points) to 31 s (bands at 114 k-points) on 16 vCPUs (AMD EPYC), summing to 2.0 min.", "r²SCAN+rVV10+SOC single point with band energies, 2 runs (18 atoms, 3×3×3 k-mesh): 30 s (bands at 17 k-points) and 46 s (with a search for the band edges over many further k-points) on 16 vCPUs (AMD EPYC).", "Together these used 66 vCPU-minutes."]}}